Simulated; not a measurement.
{"formula": "C8H8BrClO", "space_group": "P2_1/c", "property": "spin–orbit splittings at the band edges", "method": {"name": "r²SCAN with spin–orbit coupling", "program": "dft", "known_error": "In our tests on 11 semiconductors with no atom heavier than tellurium, r²SCAN's split-off energies were typically 5% under the measured ones (in Carrier and Wei, arXiv:cond-mat/0403409), while its gaps are usually too narrow, and its spin splittings have had only one test against measurement (Sakano et al., arXiv:1205.3005)."}, "notes": ["The bands, and so the gap, were made self-consistent with spin–orbit coupling, with no atom moved.", "The crystal has an inversion, which with time reversal keeps every level twofold, so no band's spins are split.", "The remaining notes are on the crystal's structure and ground state.", "In a crystal of molecules, the gap in r²SCAN+rVV10 was typically 35 to 45% narrower than by G₀W₀ in our tests."], "structure": {"cell": {"a": 8.827, "b": 9.508, "c": 10.072, "beta": 96.23}, "sites": [["C", "4e", 0.0102, 0.1742, 0.4091], ["C", "4e", 0.0257, 0.067, 0.3186], ["C", "4e", 0.1264, 0.2, 0.5108], ["C", "4e", 0.1549, 0.5178, 0.8297], ["C", "4e", 0.2574, 0.117, 0.5214], ["C", "4e", 0.2704, 0.007, 0.4313], ["C", "4e", 0.3721, 0.2426, 0.1984], ["C", "4e", 0.474, 0.719, 0.2272], ["H", "4e", 0.0926, 0.7372, 0.0971], ["H", "4e", 0.1113, 0.2164, 0.0808], ["H", "4e", 0.1649, 0.6022, 0.7591], ["H", "4e", 0.284, 0.2445, 0.766], ["H", "4e", 0.3452, 0.1497, 0.1358], ["H", "4e", 0.3724, 0.5575, 0.9405], ["H", "4e", 0.3836, 0.725, 0.2923], ["H", "4e", 0.4691, 0.6184, 0.1755], ["O", "4e", 0.3779, 0.1362, 0.6158], ["Br", "4e", 0.4262, 0.6372, 0.5885], ["Cl", "4e", 0.1187, 0.5372, 0.3108]], "relaxed_in": "r²SCAN+rVV10", "starting_structure": "a measured one from the Crystallography Open Database"}, "values": {"r²SCAN_gap_without_the_coupling_eV": 3.58, "r²SCAN_gap_with_the_coupling_eV": 3.58, "valence_top_at": "Γ", "conduction_bottom_at": "Γ", "valence_spin_splitting_meV": 0, "valence_spin_splitting_coefficient_α_eV_Å": 0, "conduction_spin_splitting_meV": 0, "conduction_spin_splitting_coefficient_α_eV_Å": 0}, "ground_state": {"method": "r²SCAN+rVV10", "program": "dft", "energy_above_hull_meV_per_atom": 199, "magnetic_order": "none"}, "notes_on_the_results": {"notes": ["Without the coupling, neither edge is a threefold level that lies clear of the other bands, so no split-off energy is given.", "The remaining notes are on the crystal's structure and ground state.", "Its volume ends 7% smaller than in the measured structure from which it began. The calculation leaves out thermal and zero-point expansion."]}, "run_times": {"this_property": ["r²SCAN single point, 2 runs (76 atoms): 9 s (12 k-points) and 32 s (54 k-points) on 16 vCPUs (Intel Xeon).", "r²SCAN single point with band energies, 2 runs (76 atoms, 12 k-points): 12 s (bands at 5 k-points) and 42 s (bands at 49 k-points) on 16 vCPUs (Intel Xeon).", "r²SCAN+SOC single point with band energies (76 atoms, 12 k-points, with a search for the band edges over many further k-points): 72 s on 16 vCPUs (AMD EPYC).", "Together these used 45 vCPU-minutes."]}}